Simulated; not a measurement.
{"formula": "Ba5PN5", "space_group": "C2/m", "property": "relaxed structure and formation energy", "method": {"name": "r²SCAN", "program": "dft", "known_error": "On compounds other than oxides and halides in our tests, it missed measured formation enthalpies by 0.06 eV per atom and volumes by 1.6% on average. Its competing phases and elements may have used any of our builds. Put on one zero, their energies agreed within 0.13 meV per atom in nine of ten, but about one magnetic run in fifty ended in another state."}, "notes": ["A learned potential took the relaxation's first steps, and DFT finished it. No distortion of lower symmetry was looked for, except any that an order of spins or orbitals brings, so the crystal may be unstable against one.", "The hull is built from a list of measured and predicted phases of these elements, in the same method. Most of those were relaxed by a learned potential and then loosely by DFT, which in a few left the potential's cell as it was.", "The states at the Fermi level are averaged over about 0.1 eV.", "A label such as Ba1 counts that element's sites, in the structure's order.", "The formation energy is relative to bcc Ba, black P (measured enthalpies usually start from red P or else from white P, which lies higher) and N₂ molecules.", "Our list of phases has no other structure of this formula, so none was compared."], "caution": "Some of these results are doubtful; see the notes after them.", "values": {"formation_energy_eV_per_atom": -0.904, "energy_above_hull_meV_per_atom": 0, "cohesive_energy_eV_per_atom": 4.31, "band_gap_eV": 0.0, "states_at_fermi_level_per_eV_per_atom": 0.21, "unenhanced_sommerfeld_coefficient_mJ_per_K2_per_mol_of_atoms": 0.51, "density_g_per_cm3": 4.96, "volume_Å3_per_atom": 23.97, "magnetic_order": "ferrimagnetic", "kind_of_order_is_decided_in_this_method": false, "net_moment_μB_per_formula_unit": 0.01, "dimensions_of_bonding": 3, "is_polar": false, "nearest_neighbours_Å": {"P–N": 1.67, "Ba–N": 2.51}, "neighbours": {"Ba1 and Ba4": "5 N at 2.67 to 2.87 Å", "Ba2": "7 N at 2.75 to 3.05 Å", "Ba3": "4 N (1 at 2.51, 2 at 2.73 and 1 at 2.81 Å) [BaN₄, with angles of 88, 89, 95 and 132°]", "P": "4 N (2 at 1.67 and 2 at 1.68 Å)", "N1": "6 Ba at 2.51 to 2.88 Å", "N2 and N3": "1 P at 1.67 to 1.68 Å and 5 Ba at 2.67 to 3.05 Å"}, "shortest_distances_of_other_pairs_Å": {"Ba–Ba": 3.52}, "lowest_mixture_of_other_formulas": [{"formula": "Ba2PN3", "space_group": "P-1", "share_of_atoms": 0.545, "formation_energy_eV_per_atom": -1.112, "structure_is_by_analogy": true}, {"formula": "Ba12N7", "space_group": "P2/m", "share_of_atoms": 0.406, "formation_energy_eV_per_atom": -0.624, "structure_is_from": "our own calculations"}, {"formula": "BaN2", "space_group": "C2/c", "share_of_atoms": 0.048, "formation_energy_eV_per_atom": -0.68, "structure_is_from": "the Materials Project"}], "energy_above_that_mixture_meV_per_atom": -11}, "structure": {"cell": {"a": 10.476, "b": 11.536, "c": 9.324, "beta": 110.57}, "sites": [["Ba", "4i", 0.0757, 0, 0.202], ["Ba", "4i", 0.329, 0, 0.0022], ["Ba", "4i", 0.4008, 0, 0.6352], ["Ba", "8j", 0.1763, 0.2633, 0.7614], ["P", "4g", 0, 0.2412, 0], ["N", "4i", 0.3482, 0, 0.3185], ["N", "8j", 0.054, 0.3252, 0.1559], ["N", "8j", 0.1249, 0.1523, 0.9946]], "relaxed_in": "r²SCAN", "before_relaxation": {"source": "a guess, made by putting other elements into another crystal's structure, and relaxing or resizing it with learned potentials", "space_group": "C2/m", "cell": {"a": 10.464, "b": 11.452, "c": 9.324, "beta": 110.88}, "sites": [["Ba", "4i", 0.0748, 0, 0.2016], ["Ba", "4i", 0.3305, 0, 0.0048], ["Ba", "4i", 0.3982, 0, 0.6313], ["Ba", "8j", 0.175, 0.2631, 0.7593], ["P", "4g", 0, 0.2413, 0], ["N", "4i", 0.3486, 0, 0.3203], ["N", "8j", 0.0562, 0.3251, 0.1562], ["N", "8j", 0.1242, 0.1522, 0.9916]]}}, "notes_on_the_results": {"notes": ["Through its 4 to 7 N, each Ba shares faces with 1 to 5 Ba, edges with 3 to 4 Ba and 0 to 2 P, and corners with 5 to 10 Ba and 0 to 2 P. Through its 4 N, P shares edges with 8 Ba, and corners with 4 Ba.", "The relaxed crystal is itself among the listed phases, one built by analogy with a form of Ba₅CrN₅.", "The magnetic order is undecided, since a rougher run with opposed spins, which are slight within the atomic spheres, ended near or below parallel spins and wasn't followed up. DFT often gives a metal weak moments that the real one lacks, so this one's may not be real.", "Its Fermi level lies about 0.7 eV below a gap of about 0.3 eV, with 2 holes between them for every 22 atoms."]}, "run_times": {"relaxation_and_ground_state": ["The learned potential PET-MAD, first guess at the structure, which DFT may not use (22 atoms): 8 s on 4 vCPUs (AMD EPYC).", "r²SCAN single point (22 atoms, 18 k-points, spin-polarised): 39 s on 4 vCPUs (AMD EPYC).", "r²SCAN single point, 12 runs: from 9 s (22 atoms, 84 k-points, light settings) to 60 s (22 atoms, 192 k-points, spin-polarised) on 16 vCPUs (AMD EPYC), summing to 6.5 min.", "r²SCAN relaxation, 2 runs (22 atoms, 96 k-points, 6 steps): 26 s and 48 s (spin-polarised) on 16 vCPUs (AMD EPYC).", "r²SCAN single point with band energies, 2 runs (22 atoms, 192 k-points, spin-polarised): 55 s (bands at 10 k-points) and 1.9 min (bands at 146 k-points) on 16 vCPUs (AMD EPYC).", "Together these used 2.9 vCPU-hours."]}}